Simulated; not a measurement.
{"formula": "In2Se5", "space_group": "Cc", "property": "one free layer's structure and bands, and the energy to peel it off the crystal", "method": {"name": "r²SCAN+rVV10, with HSE06 for the gap that is marked so", "program": "dft", "known_error": "In our tests its exfoliation energies lay within the wide scatter of measurements for three crystals and 35% under the one measurement for a fourth, the gaps of 11 monolayers were on average a fifth narrower than tunnelling spectra give on a substrate (which itself narrows them), and the ionisation energies of three dichalcogenides were within 0.15 eV of the usual values on a substrate, so that with the narrow gaps their affinities came out 0.4 to 0.6 eV too large, while wide-gap BN's ionisation energy was 1.5 eV too small. Those tests were all without HSE06."}, "notes": ["Here k is in the reciprocal vectors of the layer's cell.", "The layer's values leave out spin–orbit coupling.", "The layer was relaxed with about 14 Å of vacuum between its images, keeping its symmetry, and wasn't tested for distortions or unstable vibrations. Its cell is converged to about 0.3% by its stress, with any steps made between relaxations in fixed cells.", "The space group and the ground state are the bulk crystal's, as are the sizes of the errors in the later notes, though their warnings about the method hold for the layer too.", "The remaining notes are on the crystal's structure and ground state.", "The gap in r²SCAN+rVV10 is typically 20 to 30% too narrow, by our tests."], "caution": "Some of these results are doubtful; see the notes after them.", "values": {"exfoliation_energy_meV_per_Å2": 21.2, "exfoliation_energy_meV_per_atom": 96, "layer_band_gap_eV": 1.92, "layer_gap_is_direct": false, "layer_least_direct_gap_eV": 2.05, "layer_valence_top_at": "k = (0, 0.5)", "layer_conduction_bottom_at": "Γ", "layer_band_gap_hse06_eV": 2.43, "layer_ionisation_energy_eV": 5.58, "layer_electron_affinity_eV": 3.66, "layer_magnetic_order": "none", "layer_thickness_between_outermost_nuclei_Å": 3.67, "layer_strain_when_freed_percent": {"least": -0.8, "greatest": -0.5}, "layer_spacing_in_the_crystal_Å": 6.11, "shortest_contact_between_layers_Å": 3.42}, "structure": {"free_layer": {"layer_group_in_its_standard_setting": "c211", "cell": {"a": 4.069, "b": 7.963, "gamma": 104.8}, "columns": ["element", "x", "y", "height_Å"], "atoms": [["In", 0.9972, 0.6282, -1.041], ["In", 0.3689, 0.3718, 1.041], ["Se", 0.0821, 0.9394, -1.835], ["Se", 0.3901, 0.4228, -1.609], ["Se", 0.7492, 0.0, 0.0], ["Se", 0.9673, 0.5772, 1.609], ["Se", 0.1427, 0.0606, 1.835]], "relaxed_in": "r²SCAN+rVV10"}, "bulk_crystal": {"cell": {"a": 4.091, "b": 15.516, "c": 12.247, "beta": 93.76}, "sites": [["In", "4a", 0, -0.0025, 0], ["In", "4a", 0.0418, 0.3797, 0.1914], ["Se", "4a", 0.0438, 0.0156, 0.7234], ["Se", "4a", 0.0786, 0.311, 0.6002], ["Se", "4a", 0.405, 0.3442, 0.4496], ["Se", "4a", 0.4629, 0.2765, 0.7476], ["Se", "4a", 0.4907, 0.1058, 0.4704]], "relaxed_in": "r²SCAN+rVV10", "starting_structure": "a guess, made by putting other elements into another crystal's structure, and relaxing or resizing it with learned potentials"}}, "ground_state": {"method": "r²SCAN+rVV10", "program": "dft", "energy_above_hull_meV_per_atom": 19, "magnetic_order": "none"}, "notes_on_the_results": {"notes": ["Where the edges lie is less sure than the gap, since other valleys may come close.", "In HSE06, by the DFT code, at the same positions and without spin–orbit coupling, the layer's gap is 2.43 eV, indirect by 0.10 eV. The crystal's gap in HSE06 is 1.89 eV.", "The shortest contact between the crystal's layers is In–Se, which may be partly a chemical bond, unlike those in the van der Waals crystals of our tests.", "The remaining notes are on the crystal's structure and ground state.", "An estimate puts this formula's other structure higher. It rests on a stored DFT result in the DFT code's r²SCAN, shifted by a fit to the scale of the DFT code's r²SCAN+rVV10. Only the shift depends on a structure that a learned potential relaxed."]}, "run_times": {"this_property": ["r²SCAN+rVV10 single point, 3 runs: from 12 s (7 atoms, 18 k-points, cell with vacuum) to 31 s (14 atoms, 54 k-points) on 4 vCPUs (AMD EPYC), summing to 57 s.", "r²SCAN+rVV10 single point, 4 runs (14 atoms, 54 k-points): 9 to 14 s each on 16 vCPUs (AMD EPYC), summing to 45 s.", "r²SCAN+rVV10 relaxation in a fixed cell, 5 runs (7 atoms, 18 k-points, cell with vacuum): from 9 s (5 steps) to 15 s (6 steps) on 16 vCPUs, summing to 57 s.", "r²SCAN+rVV10 single point with band energies (7 atoms, 18 k-points, bands at 64 k-points, cell with vacuum): 18 s on 16 vCPUs (AMD EPYC).", "r²SCAN+rVV10 single point with band energies (7 atoms, 18 k-points, bands at 20 k-points, cell with vacuum): 20 s on 4 vCPUs (AMD EPYC).", "HSE06 single point with band energies (7 atoms, 20 k-points, bands at 3 k-points): 31 s on 32 vCPUs (AMD EPYC).", "HSE06 single point with band energies (14 atoms, 45 k-points, bands at 3 k-points): 74 s on 16 vCPUs (AMD EPYC).", "Together these used 73 vCPU-minutes."]}}